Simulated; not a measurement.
{"formula": "Rb2CoCrSe4", "space_group": "Fddd", "property": "orbital make-up of the electronic states", "method": {"name": "r²SCAN+rVV10, with Löwdin's projections of the states", "program": "our DFT code", "known_error": "In our tests on 61 crystals, our DFT code and VASP agreed within 0.05 eV on a centre and 1 point on a share nine times in ten, but another choice of orbitals often changes a share by 10 to 60% of itself, and typically moves a centre by 0.1 eV, or by 0.3 for an early metal's d and 0.7 for a metal's p."}, "notes": ["Our DFT code projects the states on free atoms' orbitals, made orthogonal by Löwdin's method, and our own script averages over energy, so counts and shares are approximate.", "A shell's centre is the mean energy of the middle 80% of its filled states, over all its element's atoms, and its marks are the means around their 10% and 90% points. Its count includes its share of the bonds, so a formally empty shell has one too.", "Energies are from the valence-band top, and states are counted down to −12 eV, or −17 for Rb 4p, Cr 3d and Se 4p. A shell may have gaps between its marks, so its centre is a mean and needn't be a level. Weight in a distant band can pull a mark far out, and the centre too.", "The shares of the highest filled and the lowest empty state are means over any states that are degenerate with them. Those within 0.3 eV can differ, since a flatter band nearby can outweigh that state.", "The rest of the states lies in shells that aren't named, such as most elements' outer s, or in no orbital, as between the atoms. Most metals' empty p shells aren't projected on, so their neighbours' counts and shares take in part of that weight.", "These states are calculated without spin–orbit coupling, which would split Rb 4p and Se 4p.", "The remaining notes are on the crystal's structure and ground state.", "r²SCAN's large moments can open a gap in a chalcogenide or pnictide of Fe, Co or Ni that is really a metal, as FeSe is, though a real gap may also be over twice as wide.", "r²SCAN+rVV10 can choose the wrong magnetic order, or give one to a crystal that really has none."], "values": {"filled_shells": {"Rb 4p": {"electrons_per_atom": 6.0, "centre_eV": -11.31, "lower_mark_eV": -11.4, "upper_mark_eV": -11.2}, "Co 3d": {"electrons_per_atom": 7.5, "centre_eV": -3.11, "lower_mark_eV": -4.7, "upper_mark_eV": -0.9}, "Cr 3d": {"electrons_per_atom": 5.0, "centre_eV": -2.64, "lower_mark_eV": -5.1, "upper_mark_eV": -0.8}, "Se 4p": {"electrons_per_atom": 4.7, "centre_eV": -2.91, "lower_mark_eV": -4.5, "upper_mark_eV": -1.1}}, "shares_within_0.3_eV_of_the_valence_band_top_percent": {"Se 4p": 47, "Co 3d": 38, "Cr 3d": 11, "the rest": 3}, "shares_within_0.3_eV_of_the_conduction_band_bottom_percent": {"Co 3d": 36, "Se 4p": 31, "Cr 3d": 29, "the rest": 4}, "shares_of_the_highest_filled_state_percent": {"Se 4p": 54, "Co 3d": 35, "Cr 3d": 7, "the rest": 3}, "shares_of_the_lowest_empty_state_percent": {"Co 3d": 54, "Cr 3d": 22, "Se 4p": 20, "the rest": 5}}, "structure": {"origin_choice": 2, "cell": {"a": 5.608, "b": 13.537, "c": 24.06}, "sites": [["Rb", "16g", 0.125, 0.125, 0.4448], ["Co", "8a", 0.125, 0.125, 0.125], ["Cr", "8b", 0.125, 0.125, 0.625], ["Se", "32h", 0.119, 0.2797, 0.9312]], "relaxed_in": "r²SCAN+rVV10", "starting_structure": "a calculated one from the Alexandria database"}, "ground_state": {"method": "r²SCAN+rVV10", "program": "our DFT code", "energy_above_hull_meV_per_atom": 43, "magnetic_order": "antiferromagnetic"}, "notes_on_the_results": {"notes": ["The highest energy at which Rb 4p holds most of the states is −11.15 eV, and the next band begins 5.85 eV above that."]}, "run_times": {"this_property": ["Our DFT code, r²SCAN+rVV10 single point with density of states (16 atoms, 6×6×6 k-mesh, 11×11×11 k-mesh for the density of states, spin-polarised): 32 min on 16 vCPUs (Intel Xeon)."]}}